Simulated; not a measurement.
{"formula": "CaYAu2Ga4", "space_group": "Amm2", "property": "surface energy and work function", "of": {"face": "(0 0 1)", "terminations": ["Y, with 2 Ga at 0.31 Å beneath it as cut", "Ca, with 2 Ga at 0.34 Å beneath it as cut"]}, "method": {"name": "r²SCAN on a slab", "program": "dft", "known_error": "In our r²SCAN tests, work functions were 0.2 eV too low on average and up to 0.7 (37 faces of 16 crystals), and five elements' mean surface energies within 21% of measurement; compounds' are untested."}, "notes": ["The surface stress is rough: in our test on one face of a metal, it went from 0.8 to 1.9 N/m with the mesh and the thickness.", "The slab's two sides differ, so its energy and stress are their means, and any pair of numbers is in the order of the terminations.", "The slab is bare and stoichiometric. A learned potential (PET-OMat) chose its cut and starting positions, from which r²SCAN relaxed it, with its middle held. A reconstruction may have been missed, and no other thickness was tried.", "The values leave out spin–orbit coupling."], "structure": {"cell": {"a": 6.649, "b": 4.491, "c": 10.291}, "sites": [["Ca", "2a", 0, 0, 0], ["Y", "2b", 0.5, 0, 0.1822], ["Au", "2a", 0, 0, 0.2925], ["Au", "2b", 0.5, 0, 0.8894], ["Ga", "4c", 0.1972, 0, 0.7125], ["Ga", "4c", 0.3039, 0, 0.4674]], "relaxed_in": "r²SCAN", "starting_structure": "a calculated one from the Open Quantum Materials Database", "slab": {"atoms": 24, "thickness_A": 15.4, "surface_cell": {"a": 4.49, "b": 6.65, "gamma": 90.0}}}, "values": {"mean_surface_energy_J_per_m2": 1.01, "work_function_eV": [3.44, 3.18], "mean_tensile_surface_stress_averaged_over_directions_N_per_m": 0.9, "outer_atoms_move_out_from_slab_middle_A": [{"Y": -0.11}, {"Ca": 0.08}]}, "ground_state": {"method": "r²SCAN", "program": "dft", "energy_above_hull_meV_per_atom": 11, "magnetic_order": "none"}, "notes_on_the_results": {"notes": ["The cut breaks 13.4 Ca–Ga (3.40 Å), 13.4 Y–Ga (3.41 Å), 6.7 Ga–Ga (2.62 Å), 3.3 Ca–Au (3.01 Å) and 3.3 Y–Au (3.01 Å) bonds per nm², for the two new faces together.", "Another cut of this face gives 0.97 J/m², as the mean of its two sides."]}, "run_times": {"this_property": ["The learned potential PET-OMat, first guess at the structure, which DFT may not use (8 atoms): 9 s on 4 vCPUs (AMD EPYC).", "The learned potential PET-OMat, screening and relaxations of candidate slabs, 3 runs (at most 112 atoms): from 40 s (1 face) to 3.1 min (13 faces) on 16 vCPUs (AMD EPYC), summing to 4.7 min.", "r²SCAN relaxation in a fixed cell, 6 runs (cell with vacuum): from 67 s (16 atoms, 81 k-points, 5 steps) to 2.5 min (32 atoms, 35 k-points, 6 steps) on 16 vCPUs, summing to 8.8 min.", "r²SCAN single point, 11 runs: from 27 s (8 atoms, 1,690 k-points) to 3.1 min (48 atoms, 50 k-points, cell with vacuum) on 16 vCPUs (Intel Xeon), summing to 15 min.", "Together these used 7.7 vCPU-hours.", "These runs were for 6 cuts of its faces together."]}}